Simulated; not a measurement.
{"formula": "In2TiO5", "space_group": "Pnma", "property": "point defect", "of": {"defect": "interstitial H"}, "method": {"name": "DD-RSH-CAM supercell at one k-point, with the atoms held where r²SCAN left them after a search in PBEsol, and corrected for its size", "program": "VASP 6.6.1, with our DFT code for the band gap and the permittivities, and pydefect 0.10.1 for the correction", "known_error": "Hydrogen's levels were 0.13 eV from measured ones on average in eight semiconductors, though in wide gaps it came out deep where a shallow state is also seen."}, "notes": ["Charges from +1 to −1 were calculated, in a supercell of 128 atoms whose images lie 10.1 Å apart. There, at one mean-value k-point, away from Γ, VASP relaxed eleven defect structures with PBEsol, and then, with r²SCAN, the best at each charge that the defect held. A relaxation stops, often at its first step in the second functional, once it is predicted to gain under 4 meV more in the first or 8 meV in the second, and that gain is counted. One that runs out of steps may have up to 50 meV left. The size correction (after Kumagai and Oba) uses a static permittivity of 18 to 28 by axis.", "VASP then ran DD-RSH-CAM on four of the defect's structures and on the perfect cell, with the atoms held. Those are the states that were stable in r²SCAN or might become so, and the hybrid hasn't tested any other charge. The valence-band top is the perfect cell's highest level, moved by r²SCAN's step from its k-point to the true top, and the gap of 4.5 eV is DD-RSH-CAM's by our DFT code. DD-RSH-CAM's share of exact exchange falls from 100% at short range to 20% at long range, which is the inverse of the crystal's electronic permittivity, and is half way between at 0.3 Å. Where a band edge is made of d levels whose shell isn't full, DD-RSH-CAM's gap can be far too wide: by 1 to 3 eV in the monoxides from MnO to NiO (Liu et al., 2020, J. Phys.: Condens. Matter 32, 015502). In our tests it is 0.7 eV too wide in TiO₂, whose shell is empty, and in LiCoO₂, whose cobalt has no moment, it is 6.5 eV where HSE06 gives 4.2.", "Only its likeliest places were calculated, so a lower one may have been missed. Only the nearest neighbours are listed, so longer bonds may be left out.", "A shallow level's depth isn't the hybrid's own, since the model takes its mass and permittivity from the study in r²SCAN.", "The remaining notes are on the crystal's structure and ground state.", "The gap in r²SCAN is typically 20 to 30% too narrow, by our tests."], "caution": "Some of these results are doubtful; see the notes after them.", "structure": {"cell": {"a": 7.277, "b": 3.5, "c": 14.955}, "sites": [["In", "4c", 0.0999, 0.25, 0.0835], ["In", "4c", 0.1725, 0.25, 0.7395], ["Ti", "4c", 0.1088, 0.25, 0.4222], ["O", "4c", 0.2411, 0.25, 0.3195], ["O", "4c", 0.3464, 0.25, 0.4957], ["O", "4c", 0.3714, 0.25, 0.1487], ["O", "4c", 0.4264, 0.25, 0.9545], ["O", "4c", 0.4391, 0.25, 0.6756]], "relaxed_in": "r²SCAN", "starting_structure": "a calculated one from the Materials Project"}, "values": {"host_band_gap_eV": 4.51, "stable_charges": [1, 0], "transition_levels": [{"charges": "+1/0", "above_valence_band_eV": 4.51, "below_conduction_band_eV": 0.0, "kind": "shallow donor"}]}, "ground_state": {"method": "r²SCAN", "program": "our DFT code", "energy_above_hull_meV_per_atom": 0, "magnetic_order": "none"}, "notes_on_the_results": {"notes": ["As the Fermi level rises through the gap, the defect's charge goes from +1 to 0. (+1/0) is shallow: no deeper state of its electron was found, and a hydrogen-like model with a calculated band mass of 0.32 free-electron masses binds it by under 0.01 eV. No negative state was found to be stable in the gap (though the crossing (+1/−1) lies only 0.28 eV inside the conduction band).", "Counting from the valence-band top, the study from r²SCAN's energies, in HSE06's gap of 3.7 eV, has (+1/0) shallow, under 0.01 eV from the conduction-band bottom by a hydrogen-like model.", "At a charge of +1, it has 1 O at 0.99 Å.", "These further numbers aren't settled. Another state at a charge of 0 isn't counted, since some of the charge is in a band. If it is counted, then by DD-RSH-CAM's own states, at +1, 0 and −1, (+1/0) lies 0.24 eV inside the conduction band. The energy of so spread an electron depends on the cell. At its one k-point, the perfect crystal's lowest empty level lies 0.60 eV above the conduction-band bottom, and the electron gains up to 0.31 eV by exchange with itself."]}, "run_times": {"this_property": ["Our DFT code, r²SCAN DFPT permittivity and Born charges with their ground state (32 atoms, 42 k-points, further k-points of its own for the field's response): 39 s on 16 vCPUs (AMD EPYC).", "Our DFT code, RPA@r²SCAN dielectric matrix at one q-point with its ground state (32 atoms, 4 k-points, 1,589 empty bands, 150 eV screening cutoff): 84 s on 16 vCPUs (AMD EPYC).", "Our DFT code, DD-RSH-CAM single point (32 atoms, 30 k-points): 3.2 min on 16 vCPUs (AMD EPYC).", "Our DFT code, DD-RSH-CAM's screened stand-in single point with band energies (32 atoms, 30 k-points, bands at 3 k-points): 5.2 min on 16 vCPUs (AMD EPYC).", "Our DFT code, r²SCAN single point (32 atoms, 30 k-points): 18 s on 4 vCPUs (AMD EPYC).", "Our DFT code, HSE06 single point with band energies (32 atoms, 30 k-points, bands at 3 k-points): 3.9 min on 16 vCPUs (AMD EPYC).", "Our DFT code, r²SCAN single point with band energies (32 atoms, 64 k-points, bands at 4 k-points): 13 s on 16 vCPUs (AMD EPYC).", "Our DFT code, r²SCAN DFPT Γ-point phonons, permittivity and Born charges with their ground state (32 atoms, 42 k-points, further k-points of its own for the field's response): 1.8 min on 16 vCPUs (AMD EPYC).", "pydefect, finite-size charge corrections, 15 runs: 2 to 3 s each on 4 vCPUs, summing to 33 s.", "Its runs, timed or not, include those on the perfect crystal, and the semilocal search for the defect's structures."]}}